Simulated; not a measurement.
{"formula": "C9H13NO3", "space_group": "P2_1", "property": "orbital make-up of the electronic states", "method": {"name": "r²SCAN+rVV10, with Löwdin's projections of the states", "program": "our DFT code", "known_error": "In our tests on 61 crystals, our DFT code and VASP agreed within 0.05 eV on a centre and 1 point on a share nine times in ten, but another choice of orbitals often changes a share by 10 to 60% of itself, and typically moves a centre by 0.1 eV, or by 0.3 for an early metal's d and 0.7 for a metal's p."}, "notes": ["Our DFT code projects the states on free atoms' orbitals, made orthogonal by Löwdin's method, and our own script averages over energy, so counts and shares are approximate.", "A shell's centre is the mean energy of the middle 80% of its filled states, over all its element's atoms, and its marks are the means around their 10% and 90% points. Its count includes its share of the bonds, so a formally empty shell has one too.", "Energies are from the valence-band top, and states are counted down to −12 eV. A shell may have gaps between its marks, so its centre is a mean and needn't be a level. Weight in a distant band can pull a mark far out, and the centre too.", "The shares of the highest filled and the lowest empty state are means over any states that are degenerate with them. Those within 0.3 eV can differ, since a flatter band nearby can outweigh that state.", "The rest of the states lies in shells that aren't named, such as most elements' outer s, or in no orbital, as between the atoms.", "The remaining notes are on the crystal's structure and ground state.", "In a crystal of molecules, the gap in r²SCAN+rVV10 was typically 35 to 45% narrower than by G₀W₀ in our tests."], "caution": "Some of these results are doubtful; see the notes after them.", "values": {"filled_shells": {"C 2p": {"electrons_per_atom": 2.8, "centre_eV": -5.6, "lower_mark_eV": -9.7, "upper_mark_eV": -1.4}, "H 1s": {"electrons_per_atom": 0.6, "centre_eV": -6.53, "lower_mark_eV": -10.4, "upper_mark_eV": -3.8}, "O 2p": {"electrons_per_atom": 4.7, "centre_eV": -4.6, "lower_mark_eV": -9.3, "upper_mark_eV": -1.3}, "N 2p": {"electrons_per_atom": 3.4, "centre_eV": -7.84, "lower_mark_eV": -10.7, "upper_mark_eV": -4.1}}, "shares_within_0.3_eV_of_the_valence_band_top_percent": {"C 2p": 62, "O 2p": 33, "N 2p": 2, "H 1s": 1, "the rest": 2}, "shares_within_0.3_eV_of_the_conduction_band_bottom_percent": {"C 2p": 80, "H 1s": 4, "O 2p": 4, "the rest": 12}, "shares_of_the_highest_filled_state_percent": {"C 2p": 62, "O 2p": 33, "N 2p": 2, "H 1s": 1, "the rest": 2}, "shares_of_the_lowest_empty_state_percent": {"C 2p": 75, "H 1s": 7, "O 2p": 3, "the rest": 15}}, "structure": {"cell": {"a": 7.756, "b": 6.636, "c": 8.572, "beta": 98.31}, "sites": [["C", "2a", 0.0914, 0, 0.4492], ["C", "2a", 0.135, 0.9845, 0.7441], ["C", "2a", 0.1427, 0.9654, 0.3017], ["C", "2a", 0.1876, 0.926, 0.5873], ["C", "2a", 0.2433, 0.1648, 0.8078], ["C", "2a", 0.2973, 0.8543, 0.2964], ["C", "2a", 0.3165, 0.3739, 0.0464], ["C", "2a", 0.3357, 0.8105, 0.5788], ["C", "2a", 0.39, 0.7747, 0.4333], ["H", "2a", -0.0039, 0.0269, 0.7254], ["H", "2a", 0.0266, 0.5864, 0.5455], ["H", "2a", 0.0761, 0.348, 0.9116], ["H", "2a", 0.0836, 0.7164, 0.8338], ["H", "2a", 0.1397, 0.1402, 0.0238], ["H", "2a", 0.2381, 0.2841, 0.7196], ["H", "2a", 0.2649, 0.4287, 0.1502], ["H", "2a", 0.2653, 0.8501, 0.0669], ["H", "2a", 0.3508, 0.5007, 0.9766], ["H", "2a", 0.3787, 0.1184, 0.8391], ["H", "2a", 0.4083, 0.7463, 0.6846], ["H", "2a", 0.4313, 0.2813, 0.082], ["H", "2a", 0.5048, 0.684, 0.4258], ["O", "2a", 0.0504, 0.0294, 0.1672], ["O", "2a", 0.1663, 0.8314, 0.8608], ["O", "2a", 0.357, 0.8249, 0.1562], ["N", "2a", 0.1821, 0.2511, 0.9501]], "relaxed_in": "r²SCAN+rVV10", "starting_structure": "a measured one from the Crystallography Open Database"}, "ground_state": {"method": "r²SCAN+rVV10", "program": "our DFT code", "energy_above_hull_meV_per_atom": 159, "magnetic_order": "none"}, "notes_on_the_results": {"notes": ["What a shell has below the lowest energy that is counted, as in the 2s bands of N, O and F, is left out, so its count can be short. That limit may run through a band here, so the marks and centres of H 1s and N 2p may depend on it."]}, "run_times": {"this_property": ["Our DFT code, r²SCAN+rVV10 single point with density of states (52 atoms, 48 k-points, 504-point k-mesh for the density of states): 2.1 min on 16 vCPUs (AMD EPYC)."]}}